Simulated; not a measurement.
{"formula": "Ti3VRh12", "space_group": "P4/mmm", "property": "relaxed structure and formation energy", "method": {"name": "r²SCAN", "program": "dft", "known_error": "On alloys and other crystals with few anions or none in our tests, it missed measured formation enthalpies by 0.05 eV per atom and volumes by 1.5% on average. Its competing phases and elements may have used any of our builds. Put on one zero, their energies agreed within 0.13 meV per atom in nine of ten, but about one magnetic run in fifty ended in another state."}, "notes": ["A learned potential took the relaxation's first steps, and DFT finished it. No distortion of lower symmetry was looked for, except any that an order of spins or orbitals brings, so the crystal may be unstable against one.", "The hull is built from a list of measured and predicted phases of these elements, in the same method. Most of those were relaxed by a learned potential and then loosely by DFT, which in a few left the potential's cell as it was.", "In our tests the cohesive energies of 22 transition metals missed by 0.4 eV per atom on average, and a compound carries its elements' errors in proportion.", "The states at the Fermi level are averaged over about 0.1 eV.", "A label such as Ti1 counts that element's sites, in the structure's order.", "The formation energy is relative to ω-Ti (lower in r²SCAN than its usual form), bcc V and fcc Rh.", "Our list of phases has no other structure of this formula, so none was compared."], "structure": {"cell": {"a": 3.808, "c": 15.24}, "sites": [["Ti", "1a", 0, 0, 0], ["Ti", "2g", 0, 0, 0.2497], ["V", "1b", 0, 0, 0.5], ["Rh", "1c", 0.5, 0.5, 0], ["Rh", "1d", 0.5, 0.5, 0.5], ["Rh", "2h", 0.5, 0.5, 0.2519], ["Rh", "4i", 0, 0.5, 0.126], ["Rh", "4i", 0, 0.5, 0.3789]], "relaxed_in": "r²SCAN", "before_relaxation": {"source": "a calculated one from the Alexandria database", "space_group": "P4/mmm", "cell": {"a": 3.84, "c": 15.397}, "sites": [["Ti", "1a", 0, 0, 0], ["Ti", "2g", 0, 0, 0.25], ["V", "1b", 0, 0, 0.5], ["Rh", "1c", 0.5, 0.5, 0], ["Rh", "1d", 0.5, 0.5, 0.5], ["Rh", "2h", 0.5, 0.5, 0.2517], ["Rh", "4i", 0, 0.5, 0.1259], ["Rh", "4i", 0, 0.5, 0.3785]]}}, "values": {"formation_energy_eV_per_atom": -0.612, "energy_above_hull_meV_per_atom": 0, "cohesive_energy_eV_per_atom": 5.86, "band_gap_eV": 0.0, "states_at_fermi_level_per_eV_per_atom": 0.68, "unenhanced_sommerfeld_coefficient_mJ_per_K2_per_mol_of_atoms": 1.61, "density_g_per_cm3": 10.74, "volume_Å3_per_atom": 13.81, "magnetic_order": "none", "dimensions_of_bonding": 3, "is_polar": false, "nearest_neighbours_Å": {"Rh–Rh": 2.65, "V–Rh": 2.65, "Ti–Rh": 2.68}, "neighbours": {"Ti1 and Ti2": "12 Rh at 2.68 to 2.74 Å [cuboctahedron]", "V": "12 Rh (8 at 2.65 and 4 at 2.69 Å) [cuboctahedron]", "Rh1, Rh3 and Rh4": "4 Ti at 2.68 to 2.70 Å and 8 Rh at 2.69 to 2.71 Å [cuboctahedron]", "Rh2": "8 Rh at 2.65 Å and 4 V at 2.69 Å [cuboctahedron]", "Rh5": "2 V at 2.65 Å, 8 Rh (2 at 2.65, 4 at 2.69 and 2 at 2.71 Å) and 2 Ti at 2.74 Å [cuboctahedron]"}, "shortest_distances_of_other_pairs_Å": {"Ti–Ti": 3.81, "V–V": 3.81, "Ti–V": 3.81}, "lowest_mixture_of_other_formulas": [{"formula": "Ti2VRh9", "space_group": "P4/mmm", "share_of_atoms": 0.75, "formation_energy_eV_per_atom": -0.592, "structure_is_from": "Alexandria"}, {"formula": "TiRh3", "space_group": "Pm-3m", "share_of_atoms": 0.25, "formation_energy_eV_per_atom": -0.671, "structure_is_from": "the Materials Project"}], "energy_above_that_mixture_meV_per_atom": -1}, "notes_on_the_results": {"notes": ["The relaxed crystal is itself among the listed phases, one from Alexandria.", "No lower state came from starting with parallel spins."]}, "run_times": {"relaxation_and_ground_state": ["The learned potential PET-OMat, first guess at the structure, which DFT may not use (16 atoms): 10 s on 4 vCPUs (AMD EPYC).", "r²SCAN single point, 2 runs (16 atoms): 9 s (243 k-points, light settings) and 12 s (36 k-points, spin-polarised) on 4 vCPUs (AMD EPYC).", "r²SCAN single point, 3 runs (16 atoms): from 13 s (243 k-points, spin-polarised, light settings) to 27 s (972 k-points) on 16 vCPUs (Intel Xeon), summing to 55 s.", "r²SCAN relaxation (16 atoms, 196 k-points, 5 steps): 14 s on 16 vCPUs (Intel Xeon).", "r²SCAN single point with band energies (16 atoms, 200 k-points, bands at 111 k-points): 12 s on 16 vCPUs (Intel Xeon).", "Together these used 24 vCPU-minutes."]}}